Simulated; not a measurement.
{"series": "Core levels after adsorption of SiCl4 on the bare (100) faces of cubic nitrides and carbides", "what_changes": "the compound", "about": "These values are gathered from the members' own records, and the series may have further members that aren't given here. A pair of members is compared in the methods that have both. The methods disagree on it if two put it in opposite orders, each by more than any stated margin, and it's otherwise too close to tell if one is within that margin. Signs are counted likewise. A percentage is null where the mean size is within the margin. Agreement between methods doesn't show that they're right.", "quantities": [{"quantity": "Si 2p3/2 binding energy from the Fermi level, in eV", "methods_and_checks": ["Plane-wave PAW DFT in VASP 6.6.1, as the difference of total energies with and without a core hole, corrected on a surface for the hole's periodic images. Each functional takes the same structure, which r²SCAN+rVV10 in our DFT code relaxed, mostly from a learned potential's proposal. Each element's binding energies are tied to one measured line, so the functionals' agreement on their size shows little, and it's their changes between members that test them. The runs have a frozen core, and on our test molecules r²SCAN's 2p shifts of Al, Si, P and S were on average 6 to 7% larger than all-electron PySCF's, by up to 0.6 eV, and some metals' were off by as large a share or more. A small shift whose initial- and final-state parts nearly cancel can be off by a larger one. A member with unlike atoms of an element gives the sort that its note names. Unless the quantity names an element, that atom can be of another element from one member to the next, as the one that binds comes first. Outside metals each face has its own zero, its vacuum level, so a change of binding energy between faces includes that of their potentials, and spectra wouldn't show it as it stands. Members can differ in their site and coverage, and their own records have the known errors."], "members": [{"member": "bare TiN(100)", "note": "2p3/2 of Si in SiCl4, bonded to 4 Cl, and to N of the surface; its sort is unchecked against measurements", "r²SCAN": 101.97, "RPBE": 101.84, "PBEsol": 101.89}, {"member": "bare cubic TaN(100), distorted", "note": "2p3/2 of Si in SiCl4, bonded to 4 Cl, and to Ta of the surface; its own record has a doubt; its sort is unchecked against measurements. Here the slab is probably too thin or too distorted, so Ta's lines may be off by 0.8 eV, which can be most of a shift, and others are less sure.", "r²SCAN": 101.85, "RPBE": 101.76, "PBEsol": 101.8}], "agreement": {"margin": 0.1, "all methods": {"on_each_member's_sign": {"agree": 2, "disagree": 0}, "on_each_pair's_order": {"agree": 0, "disagree": 0, "too_close_to_tell": 1}}, "RPBE against r²SCAN": {"on_each_member's_sign": {"agree": 2, "disagree": 0}, "on_each_pair's_order": {"agree": 0, "disagree": 0, "too_close_to_tell": 1}, "mean_difference": -0.11, "mean_absolute_difference_as_percent_of_the_mean_size": 0.1, "mean_absolute_difference_in_changes_between_members_as_percent_of_their_mean_size": 33.3}, "PBEsol against r²SCAN": {"on_each_member's_sign": {"agree": 2, "disagree": 0}, "on_each_pair's_order": {"agree": 0, "disagree": 0, "too_close_to_tell": 1}, "mean_difference": -0.065, "mean_absolute_difference_as_percent_of_the_mean_size": 0.1, "mean_absolute_difference_in_changes_between_members_as_percent_of_their_mean_size": 25.0}}}, {"quantity": "shift from free SiCl4's Si bonded to 4 Cl, in eV", "methods_and_checks": ["Plane-wave PAW DFT in VASP 6.6.1, as the difference of total energies with and without a core hole, corrected on a surface for the hole's periodic images. Each functional takes the same structure, which r²SCAN+rVV10 in our DFT code relaxed, mostly from a learned potential's proposal. Each element's binding energies are tied to one measured line, so the functionals' agreement on their size shows little, and it's their changes between members that test them. The runs have a frozen core, and on our test molecules r²SCAN's 2p shifts of Al, Si, P and S were on average 6 to 7% larger than all-electron PySCF's, by up to 0.6 eV, and some metals' were off by as large a share or more. A small shift whose initial- and final-state parts nearly cancel can be off by a larger one. A member with unlike atoms of an element gives the sort that its note names. Unless the quantity names an element, that atom can be of another element from one member to the next, as the one that binds comes first. Outside metals each face has its own zero, its vacuum level, so a change of binding energy between faces includes that of their potentials, and spectra wouldn't show it as it stands. Members can differ in their site and coverage, and their own records have the known errors."], "members": [{"member": "bare TiN(100)", "note": "2p3/2 of Si in SiCl4, bonded to 4 Cl, and to N of the surface; counted from free SiCl4's Si bonded to 4 Cl; its sort is unchecked against measurements", "r²SCAN": -5.52, "RPBE": -5.45, "PBEsol": -5.19}, {"member": "bare cubic TaN(100), distorted", "note": "2p3/2 of Si in SiCl4, bonded to 4 Cl, and to Ta of the surface; counted from free SiCl4's Si bonded to 4 Cl; its own record has a doubt; its sort is unchecked against measurements. Here the slab is probably too thin or too distorted, so Ta's lines may be off by 0.8 eV, which can be most of a shift, and others are less sure.", "r²SCAN": -5.07, "RPBE": -4.97, "PBEsol": -4.69}], "agreement": {"margin": 0.1, "all methods": {"on_each_member's_sign": {"agree": 2, "disagree": 0}, "on_each_pair's_order": {"agree": 1, "disagree": 0}}, "RPBE against r²SCAN": {"on_each_member's_sign": {"agree": 2, "disagree": 0}, "on_each_pair's_order": {"agree": 1, "disagree": 0}, "mean_difference": 0.085, "mean_absolute_difference_as_percent_of_the_mean_size": 1.6, "mean_absolute_difference_in_changes_between_members_as_percent_of_their_mean_size": 6.7}, "PBEsol against r²SCAN": {"on_each_member's_sign": {"agree": 2, "disagree": 0}, "on_each_pair's_order": {"agree": 1, "disagree": 0}, "mean_difference": 0.355, "mean_absolute_difference_as_percent_of_the_mean_size": 6.7, "mean_absolute_difference_in_changes_between_members_as_percent_of_their_mean_size": 11.1}}}, {"quantity": "Cl 2p3/2 binding energy from the Fermi level, in eV", "methods_and_checks": ["Plane-wave PAW DFT in VASP 6.6.1, as the difference of total energies with and without a core hole, corrected on a surface for the hole's periodic images. Each functional takes the same structure, which r²SCAN+rVV10 in our DFT code relaxed, mostly from a learned potential's proposal. Each element's binding energies are tied to one measured line, so the functionals' agreement on their size shows little, and it's their changes between members that test them. The runs have a frozen core, and on our test molecules r²SCAN's 2p shifts of Al, Si, P and S were on average 6 to 7% larger than all-electron PySCF's, by up to 0.6 eV, and some metals' were off by as large a share or more. A small shift whose initial- and final-state parts nearly cancel can be off by a larger one. A member with unlike atoms of an element gives the sort that its note names. Unless the quantity names an element, that atom can be of another element from one member to the next, as the one that binds comes first. Outside metals each face has its own zero, its vacuum level, so a change of binding energy between faces includes that of their potentials, and spectra wouldn't show it as it stands. Members can differ in their site and coverage, and their own records have the known errors."], "members": [{"member": "bare TiN(100)", "note": "2p3/2 of Cl in SiCl4, bonded to Si, and to Ti of the surface; its sort is unchecked against measurements", "r²SCAN": 199.65, "RPBE": 199.54, "PBEsol": 199.55}, {"member": "bare cubic TaN(100), distorted", "note": "2p3/2 of Cl in SiCl4, bonded to Si, and to Ta of the surface; its own record has a doubt; its sort is unchecked against measurements. Here the slab is probably too thin or too distorted, so Ta's lines may be off by 0.8 eV, which can be most of a shift, and others are less sure.", "r²SCAN": 199.32, "RPBE": 199.29, "PBEsol": 199.27}], "agreement": {"margin": 0.1, "all methods": {"on_each_member's_sign": {"agree": 2, "disagree": 0}, "on_each_pair's_order": {"agree": 1, "disagree": 0}}, "RPBE against r²SCAN": {"on_each_member's_sign": {"agree": 2, "disagree": 0}, "on_each_pair's_order": {"agree": 1, "disagree": 0}, "mean_difference": -0.07, "mean_absolute_difference_as_percent_of_the_mean_size": 0.0, "mean_absolute_difference_in_changes_between_members_as_percent_of_their_mean_size": 24.2}, "PBEsol against r²SCAN": {"on_each_member's_sign": {"agree": 2, "disagree": 0}, "on_each_pair's_order": {"agree": 1, "disagree": 0}, "mean_difference": -0.075, "mean_absolute_difference_as_percent_of_the_mean_size": 0.0, "mean_absolute_difference_in_changes_between_members_as_percent_of_their_mean_size": 15.2}}}, {"quantity": "shift from free SiCl4's Cl bonded to Si, in eV", "methods_and_checks": ["Plane-wave PAW DFT in VASP 6.6.1, as the difference of total energies with and without a core hole, corrected on a surface for the hole's periodic images. Each functional takes the same structure, which r²SCAN+rVV10 in our DFT code relaxed, mostly from a learned potential's proposal. Each element's binding energies are tied to one measured line, so the functionals' agreement on their size shows little, and it's their changes between members that test them. The runs have a frozen core, and on our test molecules r²SCAN's 2p shifts of Al, Si, P and S were on average 6 to 7% larger than all-electron PySCF's, by up to 0.6 eV, and some metals' were off by as large a share or more. A small shift whose initial- and final-state parts nearly cancel can be off by a larger one. A member with unlike atoms of an element gives the sort that its note names. Unless the quantity names an element, that atom can be of another element from one member to the next, as the one that binds comes first. Outside metals each face has its own zero, its vacuum level, so a change of binding energy between faces includes that of their potentials, and spectra wouldn't show it as it stands. Members can differ in their site and coverage, and their own records have the known errors."], "members": [{"member": "bare TiN(100)", "note": "2p3/2 of Cl in SiCl4, bonded to Si, and to Ti of the surface; counted from free SiCl4's Cl bonded to Si; its sort is unchecked against measurements", "r²SCAN": -4.36, "RPBE": -4.44, "PBEsol": -4.24}, {"member": "bare cubic TaN(100), distorted", "note": "2p3/2 of Cl in SiCl4, bonded to Si, and to Ta of the surface; counted from free SiCl4's Cl bonded to Si; its own record has a doubt; its sort is unchecked against measurements. Here the slab is probably too thin or too distorted, so Ta's lines may be off by 0.8 eV, which can be most of a shift, and others are less sure.", "r²SCAN": -4.11, "RPBE": -4.13, "PBEsol": -3.94}], "agreement": {"margin": 0.1, "all methods": {"on_each_member's_sign": {"agree": 2, "disagree": 0}, "on_each_pair's_order": {"agree": 1, "disagree": 0}}, "RPBE against r²SCAN": {"on_each_member's_sign": {"agree": 2, "disagree": 0}, "on_each_pair's_order": {"agree": 1, "disagree": 0}, "mean_difference": -0.05, "mean_absolute_difference_as_percent_of_the_mean_size": 1.2, "mean_absolute_difference_in_changes_between_members_as_percent_of_their_mean_size": 24.0}, "PBEsol against r²SCAN": {"on_each_member's_sign": {"agree": 2, "disagree": 0}, "on_each_pair's_order": {"agree": 1, "disagree": 0}, "mean_difference": 0.145, "mean_absolute_difference_as_percent_of_the_mean_size": 3.4, "mean_absolute_difference_in_changes_between_members_as_percent_of_their_mean_size": 20.0}}}, {"quantity": "shift from the substrate's own line, of a surface atom that the species has changed, in eV", "methods_and_checks": ["Plane-wave PAW DFT in VASP 6.6.1, as the difference of total energies with and without a core hole, corrected on a surface for the hole's periodic images. Each functional takes the same structure, which r²SCAN+rVV10 in our DFT code relaxed, mostly from a learned potential's proposal. Each element's binding energies are tied to one measured line, so the functionals' agreement on their size shows little, and it's their changes between members that test them. The runs have a frozen core, and on our test molecules r²SCAN's 2p shifts of Al, Si, P and S were on average 6 to 7% larger than all-electron PySCF's, by up to 0.6 eV, and some metals' were off by as large a share or more. A small shift whose initial- and final-state parts nearly cancel can be off by a larger one. A member with unlike atoms of an element gives the sort that its note names. Unless the quantity names an element, that atom can be of another element from one member to the next, as the one that binds comes first. Outside metals each face has its own zero, its vacuum level, so a change of binding energy between faces includes that of their potentials, and spectra wouldn't show it as it stands. Members can differ in their site and coverage, and their own records have the known errors."], "members": [{"member": "bare TiN(100)", "note": "2p3/2 of surface Ti bonded to 5 N, and to Cl of the species; its sort is unchecked against measurements", "r²SCAN": 0.03, "RPBE": 0.01, "PBEsol": 0.01}, {"member": "bare cubic TaN(100), distorted", "note": "4f7/2 of surface Ta bonded to 5 N, and to Cl of the species; its own record has a doubt; its sort is unchecked against measurements. Here the slab is probably too thin or too distorted, so Ta's lines may be off by 0.8 eV, which can be most of a shift, and others are less sure.", "r²SCAN": -0.12, "RPBE": -0.15, "PBEsol": -0.16}], "agreement": {"margin": 0.1, "all methods": {"on_each_member's_sign": {"agree": 1, "disagree": 0, "too_close_to_tell": 1}, "on_each_pair's_order": {"agree": 1, "disagree": 0}}, "RPBE against r²SCAN": {"on_each_member's_sign": {"agree": 1, "disagree": 0, "too_close_to_tell": 1}, "on_each_pair's_order": {"agree": 1, "disagree": 0}, "mean_difference": -0.025, "mean_absolute_difference_as_percent_of_the_mean_size": null, "mean_absolute_difference_in_changes_between_members_as_percent_of_their_mean_size": 6.7}, "PBEsol against r²SCAN": {"on_each_member's_sign": {"agree": 1, "disagree": 0, "too_close_to_tell": 1}, "on_each_pair's_order": {"agree": 1, "disagree": 0}, "mean_difference": -0.03, "mean_absolute_difference_as_percent_of_the_mean_size": null, "mean_absolute_difference_in_changes_between_members_as_percent_of_their_mean_size": 13.3}}}]}